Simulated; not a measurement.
{"formula": "Nb6FeGa2", "space_group": "P-62m", "property": "magnetic ground state among collinear orders", "method": {"name": "r²SCAN", "program": "dft", "known_error": "On metals of V to Ni other than oxides and halides in our tests, it told rightly whether a magnet has a net moment or is an antiferromagnet in 82 of 96, made strong magnets' net moments 14% too large on average, and gave moments to 13 of 22 that have no magnetic order. Its competing phases and elements may have used any of our builds. Put on one zero, their energies agreed within 0.13 meV per atom in nine of ten, but about one magnetic run in fifty ended in another state."}, "notes": ["The moments are spins alone, and a site's is that within a sphere whose radius is about 0.4 of its atom's shortest bond.", "A label such as Nb1 counts that element's sites, in the structure's order.", "The polarisation is averaged over about 0.1 eV.", "Moments that are too large can reverse the polarisation's sign, as they do in iron.", "r²SCAN puts the magnetic metals Cr, Fe and Co too low in energy beside many of their compounds, so one that has been made can seem unstable, most of all where that element is among its competing phases.", "In our tests r²SCAN made most magnetic metals' net moments too large, a few by over half. A weak moment can be several times too large, and even a large one may not be real."], "caution": "Some of these results are doubtful; see the notes after them.", "values": {"magnetic_order": "ferromagnetic", "kind_of_order_is_decided_in_this_method": true, "net_moment_μB_per_formula_unit": 0.4, "magnetisation_T": 0.031, "site_moments_μB": {"Nb1": 0.04, "Nb2": -0.12, "Fe": 0.89}, "spin_polarisation_at_fermi_level_percent": 7, "list_of_orders": [{"order": "parallel spins", "energy_meV_per_magnetic_atom": 0}, {"order": "spins opposed in 2/3 of the Fe–Fe pairs at 7.21 Å (0.7 μB on Fe)", "energy_meV_per_magnetic_atom": 7.4}, {"order": "no moments", "energy_meV_per_magnetic_atom": 12.6}]}, "structure": {"cell": {"a": 7.203, "c": 3.341}, "sites": [["Nb", "3f", 0.4128, 0, 0], ["Nb", "3g", 0.7469, 0, 0.5], ["Fe", "1a", 0, 0, 0], ["Ga", "2d", "1/3", "2/3", 0.5]], "relaxed_in": "r²SCAN", "starting_structure": "a calculated one from the Alexandria database"}, "ground_state": {"method": "r²SCAN", "program": "dft", "energy_above_hull_meV_per_atom": 53}, "notes_on_the_results": {"notes": ["By their coarse meshes of k-points, the list's energies can be several meV off.", "This is the lowest state found from 11 collinear starts. The list's distances and energies, per Fe, are from rougher runs with fewer k-points, on the structure relaxed from parallel spins. With the two compared states relaxed and with the full k-points, the best other state, which has no moments, lies 5.4 meV per Fe higher."]}}